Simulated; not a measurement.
{"formula": "BaMoCoP2", "space_group": "I-4m2", "property": "magnetic ground state among collinear orders", "method": {"name": "r²SCAN", "program": "dft", "known_error": "On metals of V to Ni other than oxides and halides in our tests, it told rightly whether a magnet has a net moment or is an antiferromagnet in 82 of 96, made strong magnets' net moments 14% too large on average, and gave moments to 13 of 22 that have no magnetic order. Its competing phases and elements may have used any of our builds. Put on one zero, their energies agreed within 0.13 meV per atom in nine of ten, but about one magnetic run in fifty ended in another state."}, "notes": ["The moments are spins alone, and a site's is that within a sphere whose radius is about 0.4 of its atom's shortest bond.", "r²SCAN puts the magnetic metals Cr, Fe and Co too low in energy beside many of their compounds, so one that has been made can seem unstable, most of all where that element is among its competing phases.", "Plain r²SCAN's moments in the antiferromagnetic metals that we tested were about right where the measured ones are large, but 1 to 2 μB too high where those are about 2 μB or less. Plain r²SCAN also gives moments, small or large, to many metals that have no magnetic order."], "caution": "Some of these results are doubtful; see the notes after them.", "values": {"magnetic_order": "antiferromagnetic", "kind_of_order_is_decided_in_this_method": true, "net_moment_μB_per_formula_unit": 0.0, "site_moments_μB": {"Co": [1.21, -1.21]}, "list_of_orders": [{"order": "the ground state's order (spins opposed in all of the Co–Co pairs at 3.90 Å and half at 7.08 Å)", "energy_meV_per_magnetic_atom": -17.8}, {"order": "parallel spins", "energy_meV_per_magnetic_atom": 0}, {"order": "spins opposed in none of the Co–Co pairs at 3.90 Å and all at 7.08 Å", "energy_meV_per_magnetic_atom": 0.7}, {"order": "spins opposed in half of the Co–Co pairs at 3.90 Å and half at 7.08 Å", "energy_meV_per_magnetic_atom": 95}]}, "structure": {"cell": {"a": 3.914, "c": 12.977}, "sites": [["Ba", "2a", 0, 0, 0], ["Mo", "2c", 0, 0.5, 0.25], ["Co", "2d", 0, 0.5, 0.75], ["P", "4e", 0, 0, 0.3492]], "relaxed_in": "r²SCAN", "starting_structure": "a calculated one from the Alexandria database"}, "ground_state": {"method": "r²SCAN", "program": "dft", "energy_above_hull_meV_per_atom": 39}, "notes_on_the_results": {"notes": ["By their coarse meshes of k-points, the list's energies can be several meV off.", "Spins are opposed in all of the Co–Co pairs at 3.91 Å and in none at 5.53 Å. The spins form alternating (110) layers, 2.8 Å apart.", "This is the lowest state found from five collinear starts. The list's distances and energies, per Co, are from rougher runs with fewer k-points, on the structure relaxed from parallel spins. With the two compared states relaxed and with the full k-points, this state lies 17.9 meV per Co below parallel spins. The list leaves out the state without moments, which lies at +131."]}}